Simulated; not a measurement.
{"formula": "Pt5Sn2", "space_group": "P4/mmm", "property": "plasma frequency and Fermi velocity", "method": {"name": "r²SCAN", "program": "The DFT code and BoltzTraP2 26.3.1", "known_error": "In our tests on 28 metals, its plasma frequencies missed the measured ones by 13% in the median and were mostly too high, most of all in the magnets Fe and FeSn, at 1.7 and 2.6 times the measured."}, "notes": ["BoltzTraP2 interpolated the bands from 999 irreducible k-points. The sums over the Fermi surface are at 300 K, without spin–orbit coupling. The plasma frequency is Drude's, unscreened. All electrons are taken to have one mean free path λ, which isn't calculated. Correlations that make electrons heavier are left out."], "values": {"plasma_frequency_eV": 2.97, "rms_fermi_velocity_1e5_m_per_s": 5.79, "resistivity_times_mean_free_path_1e-16_ohm_m2": 34.0, "lowest_plasma_frequency_eV": 2.85, "highest_plasma_frequency_eV": 3.2, "resistivity_times_mean_free_path_along_best_axis_1e-16_ohm_m2": 33.8, "resistivity_times_mean_free_path_along_worst_axis_1e-16_ohm_m2": 34.0}, "structure": {"cell": {"a": 4.023, "c": 7.595}, "sites": [["Pt", "1a", 0, 0, 0], ["Pt", "4i", 0, 0.5, 0.2622], ["Sn", "1b", 0, 0, 0.5], ["Sn", "1c", 0.5, 0.5, 0]], "relaxed_in": "r²SCAN", "starting_structure": "a calculated one from the Open Quantum Materials Database"}, "ground_state": {"method": "r²SCAN", "program": "dft", "energy_above_hull_meV_per_atom": 34, "magnetic_order": "none"}, "notes_on_the_results": {"notes": ["The plasma frequency is 2.85 eV in the ab plane and 3.20 along c, with a root mean square of 2.97. On their own k-mesh, these sums have 0.18 states per eV and atom at the Fermi level.", "The resistivity times λ is 34.0 × 10⁻¹⁶ Ω m² in the ab plane and 33.8 along c, with a harmonic mean of 34.0."]}, "run_times": {"this_property": ["r²SCAN single point with band energies, 2 runs (7 atoms, 384 k-points): 15 s (bands at 72 k-points) and 16 s (bands at 160 k-points) on 4 vCPUs (AMD EPYC).", "r²SCAN single point with band energies, 5 runs (7 atoms, 384 k-points): from 8 s (bands at 405 k-points) to 15 s (bands at 999 k-points) on 16 vCPUs (AMD EPYC), summing to 58 s.", "BoltzTraP2, band interpolation and Boltzmann transport, 4 runs (7 atoms, 5 bands): from 6 s (160 irreducible k-points) to 14 s (999 irreducible k-points) on 4 vCPUs (AMD EPYC), summing to 36 s.", "Together these used 20 vCPU-minutes."]}}